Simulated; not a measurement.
{"property": "core-level binding energies and their shifts (XPS)", "molecule": "Sn(NMe2)4", "molecule_name": "tetrakis(dimethylamido)tin", "structure_from": "One conformer of a single free molecule, which r²SCAN+rVV10 in our DFT code relaxed from the learned potential OrbMol's. Some such vapours are largely dimers, and some of these compounds may never have been made.", "series": ["Core levels of compounds of Sn, as free molecules, changing the ligands", "Core levels of the compounds M(NMe2)4, as free molecules, changing the central atom M"], "definition": "A binding energy is the energy that takes one electron out of that atom's core shell, with the other electrons relaxed and the nuclei held, as in the main line of an X-ray photoelectron spectrum (XPS). It counts from the vacuum level. A shift is this line less the other, so that a positive one is a higher binding energy. Its initial-state part is the change in the depth of the shell's Kohn–Sham level without a hole, and its final-state part is the rest, which is negative where the hole is better screened. Satellites, multiplets and vibrations are left out.", "method": "Plane-wave PAW DFT in VASP 6.6.1, in r²SCAN, HSE06, RPBE and PBEsol, all on that one structure, with a cutoff of 450 eV, real-space projectors, Gaussian smearing of 0.05 eV and a cube 18 Å wide, with the Coulomb kernel cut off. The PAW files are Sn_d, C, N_GW and H. Each energy is the difference of two self-consistent total energies, with and without the hole (ΔSCF). The hole is spherical and has no spin, and the rest of the core is frozen. The runs have no spin. The electron leaves the molecule. With a hole the bands' fillings are held, with few or no empty bands, so VASP's warnings of too few bands and of their order are expected. The energy is minimised until a step gains under 3 meV, or for at most 40 steps (twice, if those still gain over 30), in PBEsol from the ground state's orbitals, and then in each other functional from the last one's. That aims at the state which grows out of the ground state, though where the hole pulls an empty level down, electrons can drift into it. Charges are Bader's, from critic2, and count the hole's own. They're only a rough guide to a shift, since a hole makes its atom's basin swell, and the border between two atoms of one element moves easily.", "scale": "The calculation gives only differences, so each functional is made to match one measured line of each element, which no shift depends on: Sn 3d5/2 at 484.9 eV from the Fermi level in white tin (as given by the X-Ray Data Booklet), with HSE06 made to match r²SCAN on SnMe4 gas instead; C 1s at 290.84 eV in CH4 gas (as given by Wang and Chong, 2025); N 1s at 405.52 eV in NH3 gas (as given by Jana and Herbert, 2023). ", "known_errors": "Our lab check was on free molecules. r²SCAN missed 90 measured shifts between two gases or two atoms of one by 0.14 eV on average, or 7% of their mean size (HSE06 by 0.16 eV, RPBE by 0.21 eV and PBEsol by 0.17 eV), and by 0.8 at most, and had the right sign in 86 of the 86 of 0.2 eV or more. That met our own marks. The scale of Sn is set in a metallic crystal, and carries over to other materials less well. On such scales r²SCAN's binding energies of gases were off from measurements by -0.1 to +0.1 eV for Sn, -1.2 to -0.3 eV for Ti, -1.1 to -0.3 eV for Cr, +0.3 to +0.4 eV for Fe and +0.2 to +0.9 eV for Co (at most 0.3%), and no other element was tested. A distance between such a line and another element's has that error too, and shifts between like compounds should be surer. On the molecules by which we chose the PAW files, r²SCAN's shifts differed on average from those of all-electron PySCF, whose whole core relaxes, by 0.03 eV for Sn (1%; 5 molecules; 0.17 eV in the final-state part alone), 0.05 eV for C (1%; 10 molecules; 0.03 eV in the final-state part alone) and 0.04 eV for N (1%; 8 molecules; 0.02 eV in the final-state part alone). A line also depends on its structure: bonds 0.02 Å shorter moved one molecule's Hf 4f by 0.22 eV.", "lines": [{"line": "Sn 3d5/2", "atom": "Sn1", "which_is": "Sn bonded to 4 N", "atoms_like_it_with_itself": 1, "bond_lengths_ang": {"N": [2.03, 2.03, 2.03, 2.03]}, "binding_energy_eV": {"r²SCAN": 491.48, "HSE06": 491.58, "RPBE": 491.32, "PBEsol": 491.33}, "shifts": [{"from": "free SnMe4's Sn bonded to 4 C", "eV": {"r²SCAN": 0.2, "HSE06": 0.3, "RPBE": 0.2, "PBEsol": 0.15}, "initial-state_part_in_r²SCAN_eV": 0.43, "final-state_part_in_r²SCAN_eV": -0.23}], "in_r²SCAN": {"bader_charge_without_and_with_the_hole_e": [2.09, 2.29]}}, {"line": "C 1s", "atom": "C2", "which_is": "C bonded to 3 H and N", "atoms_like_it_with_itself": 8, "bond_lengths_ang": {"H": [1.09, 1.1, 1.1], "N": [1.45]}, "binding_energy_eV": {"r²SCAN": 290.97, "HSE06": 290.98, "RPBE": 290.89, "PBEsol": 290.94}, "shifts": [{"from": "free CH4's C bonded to 4 H", "eV": {"r²SCAN": 0.13, "HSE06": 0.14, "RPBE": 0.05, "PBEsol": 0.1}, "initial-state_part_in_r²SCAN_eV": 0.99, "final-state_part_in_r²SCAN_eV": -0.86}], "in_r²SCAN": {"bader_charge_without_and_with_the_hole_e": [0.36, -0.76]}}, {"line": "N 1s", "atom": "N3", "which_is": "N bonded to 2 C and Sn", "atoms_like_it_with_itself": 4, "bond_lengths_ang": {"C": [1.45, 1.45], "Sn": [2.03]}, "binding_energy_eV": {"r²SCAN": 403.38, "HSE06": 403.44, "RPBE": 403.32, "PBEsol": 403.55}, "shifts": [{"from": "free NH3's N bonded to 3 H", "eV": {"r²SCAN": -2.14, "HSE06": -2.08, "RPBE": -2.2, "PBEsol": -1.97}, "initial-state_part_in_r²SCAN_eV": 0.13, "final-state_part_in_r²SCAN_eV": -2.27}], "in_r²SCAN": {"bader_charge_without_and_with_the_hole_e": [-1.28, -1.18]}}], "agreement_of_the_functionals": {"shifts_whose_sign_they_agree_on": 2, "shifts_whose_sign_they_disagree_on": 0, "other_shifts_within_0.1_eV_of_zero_in_one_or_more": 1, "their_mean_span": "0.16 eV, or 19% of the shifts' mean size"}, "structure": {"about": "In Å. The atoms with lines are numbered.", "atoms": ["Sn1 0.00 0.00 0.00", "C2 -0.56 1.89 -2.27", "N3 0.17 0.69 -1.90", "C 0.21 2.25 1.97", "N 0.81 0.99 1.58", "C 2.26 1.01 1.71", "H 0.63 3.12 1.42", "H 0.39 2.44 3.04", "H -0.86 2.24 1.81", "H 2.69 0.08 1.34", "H 2.54 1.13 2.76", "H 2.73 1.84 1.15", "C 0.78 -2.67 -1.14", "N 1.02 -1.76 -0.03", "C 1.20 -2.47 1.22", "H 0.58 -2.11 -2.06", "H -0.07 -3.35 -0.96", "H 1.66 -3.30 -1.31", "H 2.11 -3.08 1.17", "H 1.32 -1.76 2.05", "H 0.37 -3.14 1.46", "C 1.48 0.65 -2.53", "H -0.78 1.89 -3.34", "H -1.52 1.93 -1.73", "H -0.01 2.82 -2.05", "H 1.38 0.58 -3.62", "H 2.04 -0.22 -2.19", "H 2.09 1.54 -2.32", "C -2.47 -0.23 1.70", "N -2.00 0.07 0.36", "C -2.90 -0.44 -0.66", "H -1.74 0.11 2.45", "H -2.64 -1.31 1.86", "H -3.42 0.28 1.89", "H -2.50 -0.25 -1.66", "H -3.87 0.06 -0.59", "H -3.08 -1.52 -0.56"]}, "run_times": ["the ground state of a molecule in VASP, in PBEsol and then RPBE and then r²SCAN and then HSE06 (37 atoms): 335 s on 16 vCPUs (AMD EPYC).", "a core hole of a molecule in VASP, in PBEsol and then RPBE and then r²SCAN and then HSE06, 3 runs (37 atoms): 268 to 320 s each on 16 vCPUs (AMD EPYC, Intel Xeon)."]}